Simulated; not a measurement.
{"formula": "Ca2MgPuO6", "space_group": "P2_1/c", "property": "band gap", "method": {"name": "HSE06, without phonons or spin–orbit coupling", "program": "dft", "known_error": "We have no test on such magnets, and in our tests on four magnetic dioxides of actinides HSE06 missed the measured gap by 0.3 eV on average."}, "notes": ["Spin–orbit coupling, which is left out, splits a partly filled f shell, and may change this gap markedly.", "Coordinates of k are in the reciprocal axes of the conventional cell.", "The remaining notes are on the crystal's structure and ground state.", "A partly filled 5f shell has several states in r²SCAN, and a calculation can end in one that is up to 0.1 eV per atom above the lowest, with another gap and another ranking of the magnetic orders.", "r²SCAN puts the filled 5f levels of plutonium too high and the empty ones too low, so the real gap may be much wider than r²SCAN's, as it was by 1.5 to 2 eV in our tests of three dioxides.", "r²SCAN can choose the wrong magnetic order, or give one to a crystal that really has none."], "caution": "Some of these results are doubtful; see the notes after them.", "values": {"band_gap_eV": 2.52, "gap_type": "direct", "valence_top_at": "zone-boundary point k = (0.5, 0, 0)", "conduction_bottom_at": "zone-boundary point k = (0.5, 0, 0)", "least_direct_gap_eV": 2.52, "band_gap_with_spin_orbit_eV": null}, "structure": {"cell": {"a": 5.55, "b": 5.715, "c": 9.67, "beta": 124.79}, "sites": [["Ca", "4e", 0.2336, 0.0547, 0.7476], ["Mg", "2a", 0, 0, 0], ["Pu", "2d", 0.5, 0, 0.5], ["O", "4e", 0.1482, 0.196, 0.448], ["O", "4e", 0.244, 0.7053, 0.4417], ["O", "4e", 0.3597, 0.0411, 0.2527]], "relaxed_in": "r²SCAN", "starting_structure": "a calculated one from the Alexandria database"}, "ground_state": {"method": "r²SCAN", "program": "dft", "energy_above_hull_meV_per_atom": 31, "band_gap_eV": 0.69, "band_gap_with_spin_orbit_eV": 1.36, "magnetic_order": "ferromagnetic"}, "notes_on_the_results": {"notes": ["Both edges belong to the majority spin.", "HSE06's state is the lower of two that were found with the d or f orbitals filled differently, by 26 meV per atom.", "HSE06 with spin–orbit coupling isn't set up here for magnets. The change that the coupling makes in r²SCAN would leave a gap of 3.19 eV, but what it does to this partly filled shell there needn't hold in HSE06.", "The remaining notes are on the crystal's structure and ground state.", "The ground state's moments on plutonium are the spins alone, without the orbital moments that spin–orbit coupling brings. The real moments on plutonium, and their order, may be quite different, or they may vanish.", "Spin–orbit coupling takes the ground state's largest spin moment from 2.02 to 0.03 μB."]}, "run_times": {"this_property": ["HSE06 single point with band energies, 2 runs (20 atoms, 36 k-points, bands at 6 k-points, spin-polarised): 9.2 to 15 min each on 16 vCPUs (Intel Xeon).", "PBEsol+U single point, 2 runs (20 atoms, 12 k-points, spin-polarised): 23 to 28 s each on 4 vCPUs (Intel Xeon).", "PBEsol+U search for the lowest filling of the orbitals (20 atoms, 12 k-points, spin-polarised, light settings): 77 s on 4 vCPUs (Intel Xeon).", "Together these used 6.5 vCPU-hours."]}}